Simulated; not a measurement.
{"formula": "YAgSnS3", "space_group": "P2_1/m", "property": "refractive index and optical absorption", "method": {"name": "r²SCAN by independent particles, moved to HSE06's gap, without excitons, local fields, phonons or spin–orbit coupling", "program": "dft", "known_error": "In our tests on 54 crystals with direct gaps over 1.2 eV, it missed the refractive index measured below the gap by 3% on average, while Abbe numbers were about a quarter too high, and absorption near the edge was often only half the measured."}, "notes": ["The onsets share the error of HSE06's gap. In our tests on 80 compounds of Cu or Ag, HSE06 missed the measured gap by 0.35 eV on average, and was usually too narrow.", "Coordinates of k are in the reciprocal axes of the conventional cell.", "The remaining notes are on the crystal's structure and ground state.", "r²SCAN puts Cu's and Ag's filled d levels too high, so such a compound's gap is typically 0.6 to 1.1 eV too narrow, and can close."], "caution": "Some of these results are doubtful; see the notes after them.", "values": {"refractive_index_at_long_wavelengths": 2.92, "electronic_permittivity": 8.51, "refractive_index_at_589_nm": 3.45, "refractive_index_at_589_nm_by_polarisation": {"at 6° from c": 3.26, "along b": 3.43, "nearly perpendicular to the bc plane": 3.67}, "birefringence_at_long_wavelengths": 0.115, "birefringence_at_589_nm": 0.411, "abbe_number": null, "onset_of_direct_absorption_at_1_per_μm_eV": 1.99, "onset_above_band_gap_eV": 0.11, "onset_of_direct_absorption_at_10_per_μm_eV": 2.71, "direct_absorption_at_589_nm_per_μm": 6.2, "efficiency_of_an_ideal_solar_cell_0.5_μm_thick_by_direct_absorption_percent": 22.4}, "structure": {"cell": {"a": 7.486, "b": 4.026, "c": 9.6, "beta": 104.78}, "sites": [["Ag", "2e", 0.1125, 0.25, 0.0844], ["Y", "2e", 0.7163, 0.25, 0.6482], ["Sn", "2e", 0.3183, 0.25, 0.8086], ["S", "2e", 0.0443, 0.25, 0.3266], ["S", "2e", 0.5581, 0.25, 0.3595], ["S", "2e", 0.6906, 0.25, 0.9469]], "relaxed_in": "r²SCAN", "starting_structure": "a calculated one from the Open Quantum Materials Database"}, "ground_state": {"method": "r²SCAN", "program": "dft", "energy_above_hull_meV_per_atom": 110, "magnetic_order": "none"}, "notes_on_the_results": {"notes": ["Every transition is moved up by 0.36 eV, which makes the least direct gap 1.90 eV, as in HSE06. The band gap in HSE06 is 1.88 eV, and without phonons nothing is absorbed between the two.", "The transition across r²SCAN's least direct gap, at the zone-boundary point k = (0.5, 0, −0.5), is weak: its Kane energy 2|p|²/m is 0.96 eV, as a mean over polarisations. The first transition at that point whose mean Kane energy is 1 eV or more lies 0.83 eV higher.", "Some polarisation reaches 1 per μm at 1.92 eV, and at 2.08 eV all of them do, a spread of 0.16 eV. The first polarisation lies at 8° from a and the last along b, 90° apart.", "Up to 9 eV, the mean ε₂, smoothed by 0.1 eV, has a peak of 14 at 4.5 eV.", "Light of 589 nm lies above the direct gap, so the index there is the real part of a complex one, which we haven't tested and which can change fast with the wavelength. The mean index rises by 0.1971 from 656 to 486 nm, for an Abbe number of 12.4, which doesn't count, since the crystal absorbs at or near those wavelengths.", "Sunlight (AM1.5G) offers 17.4 mA/cm² above the band gap of 1.88 eV, of which a film 500 nm thick on a mirror, with no reflection at its front, absorbs 15.4. With only the radiative loss of a perfect absorber with that gap, a film's efficiency would be 22.4%."]}, "run_times": {"this_property": ["HSE06 single point with band energies (12 atoms, 70 k-points, bands at 6 k-points): 16 s on 16 vCPUs (AMD EPYC).", "r²SCAN single point with independent-particle optics (12 atoms, 60 k-points, 30-point k-mesh for the optics, 125 bands, k·p interpolation between the k-points): 1.7 min on 4 vCPUs (Intel Xeon).", "r²SCAN single point with independent-particle optics (12 atoms, 60 k-points, 1 k-point for the optics, 31 empty bands): 34 s on 4 vCPUs (Intel Xeon).", "Together these used 13 vCPU-minutes."]}}